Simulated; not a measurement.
{"formula": "Mg7Bi5", "space_group": "C2/m", "property": "orbital make-up of the electronic states", "method": {"name": "r²SCAN+rVV10, with Löwdin's projections of the states", "program": "our DFT code", "known_error": "In our tests on 61 crystals, our DFT code and VASP agreed within 0.05 eV on a centre and 1 point on a share nine times in ten, but another choice of orbitals often changes a share by 10 to 60% of itself, and typically moves a centre by 0.1 eV, or by 0.3 for an early metal's d and 0.7 for a metal's p."}, "notes": ["Our DFT code projects the states on free atoms' orbitals, made orthogonal by Löwdin's method, and our own script averages over energy, so counts and shares are approximate.", "A shell's centre is the mean energy of the middle 80% of its filled states, over all its element's atoms, and its marks are the means around their 10% and 90% points. Its count includes its share of the bonds, so a formally empty shell has one too.", "Energies are from the Fermi level, and states are counted down to −17 eV. A shell may have gaps between its marks, so its centre is a mean and needn't be a level. Weight in a distant band can pull a mark far out, and the centre too.", "Densities of states are of both spins, and are converged to about 5%, except beside narrow peaks and in dips. Those at the Fermi level are averaged over about 0.1 eV, so beside a steep edge they take in its tail.", "The rest of the states lies in shells that aren't named, such as most elements' outer s, or in no orbital, as between the atoms. Most metals' empty p shells aren't projected on, so their neighbours' counts and shares take in part of that weight.", "These states are calculated without spin–orbit coupling, which would split Bi 6p."], "structure": {"cell": {"a": 14.618, "b": 4.071, "c": 11.88, "beta": 107.1}, "sites": [["Mg", "2a", 0, 0, 0], ["Mg", "4i", 0.1588, 0, 0.5385], ["Mg", "4i", 0.2457, 0, 0.8544], ["Mg", "4i", 0.4503, 0, 0.7156], ["Bi", "2d", 0, 0.5, 0.5], ["Bi", "4i", 0.2002, 0, 0.3054], ["Bi", "4i", 0.3855, 0, 0.0845]], "relaxed_in": "r²SCAN+rVV10", "starting_structure": "a calculated one from the Alexandria database"}, "values": {"filled_shells": {"Bi 6s": {"electrons_per_atom": 1.9, "centre_eV": -10.91, "lower_mark_eV": -11.5, "upper_mark_eV": -8.4}, "Bi 6p": {"electrons_per_atom": 4.8, "centre_eV": -2.38, "lower_mark_eV": -4.4, "upper_mark_eV": -0.7}}, "states_at_the_fermi_level_per_eV_per_atom": 0.13, "mean_states_per_eV_per_atom_in_ranges_from_the_fermi_level": {"−1.5 to 0 eV": 0.43, "−0.3 to 0 eV": 0.15, "0 to 0.3 eV": 0.15, "0 to 1.5 eV": 0.2}, "shares_at_the_fermi_level_percent": {"Bi 6p": 88, "Bi 6s": 1, "the rest": 11}, "states_at_the_fermi_level_per_eV_per_atom_of_its_element": {"Bi 6s": 0.005, "Bi 6p": 0.28}}, "ground_state": {"method": "r²SCAN+rVV10", "program": "our DFT code", "energy_above_hull_meV_per_atom": 85, "magnetic_order": "none"}, "notes_on_the_results": {"notes": ["Within 1.5 eV of the Fermi level the density of states, per eV and atom and averaged over about 0.1 eV, is highest (0.76) at −0.65 eV. It stays above half of that from −0.93 to −0.43 eV. Within 1.5 eV of the Fermi level it is lowest (0.13) at +0.05 eV.", "The remaining notes are on the crystal's structure and ground state.", "Spin–orbit coupling takes the ground state's density of states at the Fermi level from 0.13 to 0.18 per eV per atom."]}, "run_times": {"this_property": ["Our DFT code, r²SCAN+rVV10 single point with density of states (12 atoms, 243 k-points, 1,734-point k-mesh for the density of states): 60 s on 16 vCPUs (AMD EPYC)."]}}